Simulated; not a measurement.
{"formula": "Na2MoO4", "space_group": "Fd-3m", "property": "relaxed structure and ground state", "method": {"name": "RPBE", "program": "dft", "in_general": "The crystal is relaxed with density functional theory in a plane-wave PAW code, using RPBE, a GGA functional, with spin. DFT starts from a learned potential's guess (PET-MAD or PET-OMat) where that lies near the starting structure, and from the starting structure too where the guess goes far. A few collinear magnetic orders are tried wherever a moment survives, and the relaxation keeps the starting symmetry unless such an order lowers it. All this is at 0 K, for perfectly ordered crystals, without zero-point energy, spin–orbit coupling, a Hubbard U or long-range dispersion forces."}, "structure": {"origin_choice": 2, "cell": {"a": 9.399}, "sites": [["Na", "16c", 0, 0, 0], ["Mo", "8b", 0.375, 0.375, 0.375], ["O", "32e", 0.2649, 0.2649, 0.2649]], "relaxed_in": "RPBE", "starting_structure": "a measured one from the Crystallography Open Database", "before_relaxation": {"space_group": "Fd-3m", "origin_choice": 2, "cell": {"a": 9.109}, "sites": [["Na", "16c", 0, 0, 0], ["Mo", "8b", 0.375, 0.375, 0.375], ["O", "32e", 0.2627, 0.2627, 0.2627]]}}, "values": {"volume_Å3_per_atom": 14.83, "density_g_per_cm3": 3.29, "formation_energy_eV_per_atom": -1.99, "band_gap_eV": 4.32, "least_direct_gap_eV": 4.33, "magnetic_order": "none"}, "measured": ["Measured at 298 K: a = 9.109 Å (Fortes, Acta Crystallographica E, 2015; COD 2240655). The relaxed volume is 9.9% larger. In the measured cell, the relaxed fractional coordinates put every atom within 0.04 Å of its measured place."], "notes_on_the_results": {"notes": ["Relaxed Na₂MoO₄: space group Fd-3m, 14 atoms in the primitive cell, 14.83 Å³ per atom, 3.29 g/cm³", "Neighbours: Na has 6 O at 2.50 Å [NaO₆ octahedron, angles 84 to 96°]. Mo has 4 O at 1.79 Å [MoO₄ tetrahedron]. O has 1 Mo at 1.79 Å and 3 Na at 2.50 Å. The shortest Na–Na distance is 3.32 Å and Na–Mo 3.90 Å.", "Formation energy: −1.990 eV per atom, from bcc Na (space group Im-3m), bcc Mo (space group Im-3m) and O₂ molecules.", "Magnetism: no moments survive from a start with parallel spins.", "Band gap (RPBE): 4.32 eV, indirect, from Γ to a point near k = (0.48, 0, 0). The least direct gap is 4.33 eV, at Γ. Here k is in the reciprocal axes of the conventional cell."]}, "run_times": {"this_calculation": ["RPBE single point, 2 runs (14 atoms): 2 s (6×6×6 k-mesh) and 3 s (4×4×4 k-mesh, spin-polarised) on 4 vCPUs (AMD EPYC).", "RPBE relaxation (14 atoms, 4×4×4 k-mesh, 8 steps): 19 s on 4 vCPUs (Intel Xeon).", "RPBE single point with band energies, 2 runs (14 atoms, 4×4×4 k-mesh): 4 s (bands at 33 k-points) and 4 s (bands at 8 k-points) on 4 vCPUs.", "Together these used 2.1 vCPU-minutes."]}}